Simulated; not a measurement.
{"formula": "ZnO", "space_group": "P6_3mc", "property": "infrared spectrum", "method": {"name": "r²SCAN, from the harmonic vibrations at Γ and the Born charges", "program": "dft", "known_error": "In our tests of r²SCAN on 200 measured infrared and Raman lines of 41 crystals, half of the frequencies were within 1.6% and nine in ten within 7%, soft ones worst, but no intensity was compared with a measurement."}, "notes": ["By symmetry, the optical modes are 6E2, seen in Raman spectra alone; 5A1 + 5E1, seen in both Raman and infrared spectra; and 6B1, seen in neither.", "Only a few kinds of bond are examined in naming a mode's motion, so it may also stretch others.", "The lines are at their harmonic, transverse frequencies. Stability away from Γ wasn't calculated. Intensities are areas, averaged over directions and for a mole of the formula as it's written. A relative one has the largest as 100, and is null where symmetry forbids the line. Brackets give the direction of the field that is absorbed. Only the main shares of the kinetic energy are given.", "The remaining notes are on the crystal's structure and ground state.", "A crystal with this formula and space group has been made, but this one began from another, predicted structure, and needn't have the same arrangement of atoms.", "The gap of an oxide of Zn, Cd, In or tetravalent Sn in r²SCAN is often half the real one."], "values": {"infrared_active_lines": 10, "strongest_line_cm-1": 392, "its_intensity_km_per_mol": 670, "total_intensity_km_per_mol": 1013, "highest_polar_longitudinal_frequency_cm-1": 561, "lines": [{"frequency_cm-1": 48, "symmetry": "E2", "relative_intensity": null, "raman_active": true, "kinetic_energy": "Zn 82%, O 18%"}, {"frequency_cm-1": 49, "symmetry": "E2", "relative_intensity": null, "raman_active": true, "kinetic_energy": "Zn 82%, O 18%"}, {"frequency_cm-1": 78, "symmetry": "E1 (⊥ c)", "relative_intensity": 0, "raman_active": true, "kinetic_energy": "Zn 85%, O 15%"}, {"frequency_cm-1": 80, "symmetry": "E1 (⊥ c)", "relative_intensity": 0, "raman_active": true, "kinetic_energy": "Zn 85%, O 15%"}, {"frequency_cm-1": 88, "symmetry": "E2", "relative_intensity": null, "raman_active": true, "kinetic_energy": "Zn 86%"}, {"frequency_cm-1": 133, "symmetry": "B1", "relative_intensity": null, "raman_active": false, "kinetic_energy": "Zn 84%, O 16%"}, {"frequency_cm-1": 133, "symmetry": "B1", "relative_intensity": null, "raman_active": false, "kinetic_energy": "Zn 84%, O 16%"}, {"frequency_cm-1": 228, "symmetry": "A1 (∥ c)", "relative_intensity": 0, "raman_active": true, "kinetic_energy": "Zn 93%"}, {"frequency_cm-1": 229, "symmetry": "A1 (∥ c)", "relative_intensity": 0, "raman_active": true, "kinetic_energy": "Zn 93%"}, {"frequency_cm-1": 262, "symmetry": "B1", "relative_intensity": null, "raman_active": false, "kinetic_energy": "Zn 98%"}, {"frequency_cm-1": 386, "symmetry": "A1 (∥ c)", "relative_intensity": 51, "raman_active": true, "kinetic_energy": "O 80%, Zn 20%", "motion": "stretches Zn–O"}, {"frequency_cm-1": 392, "symmetry": "E1 (⊥ c)", "relative_intensity": 100, "raman_active": true, "kinetic_energy": "O 80%, Zn 20%", "motion": "stretches Zn–O"}, {"frequency_cm-1": 401, "symmetry": "E2", "relative_intensity": null, "raman_active": true, "kinetic_energy": "O 82%, Zn 18%", "motion": "stretches Zn–O"}, {"frequency_cm-1": 404, "symmetry": "E2", "relative_intensity": null, "raman_active": true, "kinetic_energy": "O 82%, Zn 18%", "motion": "stretches Zn–O"}, {"frequency_cm-1": 420, "symmetry": "E1 (⊥ c)", "relative_intensity": 0, "raman_active": true, "kinetic_energy": "O 85%, Zn 15%", "motion": "stretches Zn–O"}, {"frequency_cm-1": 422, "symmetry": "E1 (⊥ c)", "relative_intensity": 0, "raman_active": true, "kinetic_energy": "O 85%, Zn 15%", "motion": "stretches Zn–O"}, {"frequency_cm-1": 429, "symmetry": "E2", "relative_intensity": null, "raman_active": true, "kinetic_energy": "O 86%", "motion": "stretches Zn–O"}, {"frequency_cm-1": 550, "symmetry": "B1", "relative_intensity": null, "raman_active": false, "kinetic_energy": "O 98%", "motion": "stretches Zn–O"}, {"frequency_cm-1": 553, "symmetry": "A1 (∥ c)", "relative_intensity": 0, "raman_active": true, "kinetic_energy": "O 93%", "motion": "stretches Zn–O"}, {"frequency_cm-1": 556, "symmetry": "A1 (∥ c)", "relative_intensity": 0, "raman_active": true, "kinetic_energy": "O 93%", "motion": "stretches Zn–O"}, {"frequency_cm-1": 558, "symmetry": "B1", "relative_intensity": null, "raman_active": false, "kinetic_energy": "O 84%, Zn 16%", "motion": "stretches Zn–O"}, {"frequency_cm-1": 563, "symmetry": "B1", "relative_intensity": null, "raman_active": false, "kinetic_energy": "O 84%, Zn 16%", "motion": "stretches Zn–O"}]}, "measured": ["Measured on ZnO (wurtzite, P63mc): zone-centre LO phonon 584 cm⁻¹ (single crystal, A1, Raman spectroscopy).", "Measured on ZnO (wurtzite, P63mc): zone-centre LO phonon 591 cm⁻¹ (E1, bulk, Raman spectroscopy).", "Measured on ZnO (wurtzite, P63mc): zone-centre LO phonon 574 cm⁻¹ (A1 (E parallel to c))."], "structure": {"cell": {"a": 3.224, "c": 15.732}, "sites": [["Zn", "2a", 0, 0, 0], ["Zn", "2b", "1/3", "2/3", 0.1665], ["Zn", "2b", "1/3", "2/3", 0.8333], ["O", "2a", 0, 0, 0.1252], ["O", "2b", "1/3", "2/3", 0.292], ["O", "2b", "1/3", "2/3", 0.9588]], "relaxed_in": "r²SCAN", "starting_structure": "a calculated one from the Open Quantum Materials Database"}, "ground_state": {"method": "r²SCAN", "program": "dft", "energy_above_hull_meV_per_atom": 6, "magnetic_order": "none"}, "notes_on_the_results": {"notes": ["The Born charges, as means over directions and each element's atoms, are 2.11 for Zn and −2.11 for O.", "The remaining notes are on the crystal's structure and ground state.", "The crystal lies 6 meV per atom above another structure of this formula, a measured one (COD 2300450) in space group P6_3mc too but with its atoms arranged differently."]}, "run_times": {"this_property": ["r²SCAN DFPT Γ-point phonons, permittivity and Born charges with their ground state (12 atoms, 200 k-points, 675-point k-mesh for the density and further k-points of its own for the field's response): 90 s on 16 vCPUs (AMD EPYC)."]}}